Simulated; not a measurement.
{"formula": "Sr5CaS6", "space_group": "C2/m", "property": "dielectric response", "method": {"name": "r²SCAN perturbation theory for the field, and r²SCAN+rVV10 finite displacements for the vibrations, at 0 K", "program": "dft", "known_error": "In our tests against measurements, in r²SCAN, electronic permittivities of main-group and closed-shell compounds were typically 4% too high (65 crystals), and static ones under 20 were 4% off (85, mostly measured at room temperature)."}, "notes": ["The indices and the reflectance, at normal incidence, hold well below the gap and above the vibrations, and the polarisability is by Clausius and Mossotti's relation.", "Tensors have x along a and y in the plane of a and b, and a Born tensor is that of the atom at its site's listed position, with a row for each direction of the field. An element's sites are numbered in the structure's order.", "The listed frequencies are harmonic, at Γ and transverse, with each degenerate set given once. Stability away from Γ wasn't calculated.", "The remaining notes are on the crystal's structure and ground state.", "The gap in r²SCAN+rVV10 is typically 20 to 30% too narrow, by our tests."], "structure": {"cell": {"a": 7.303, "b": 12.649, "c": 7.301, "beta": 109.48}, "sites": [["Sr", "2a", 0, 0, 0], ["Sr", "4g", 0, 0.3329, 0], ["Sr", "4h", 0, 0.1665, 0.5], ["Ca", "2d", 0, 0.5, 0.5], ["S", "4i", 0.2562, 0, 0.7451], ["S", "8j", 0.2448, 0.3371, 0.7457]], "relaxed_in": "r²SCAN+rVV10", "starting_structure": "a calculated one from the Alexandria database"}, "values": {"static_permittivity": 10.5, "electronic_permittivity": 4.35, "ionic_permittivity": 6.13, "refractive_index": 2.09, "principal_refractive_indices": [2.085, 2.085, 2.085], "birefringence": 0.0, "reflectance_below_the_gap": 0.124, "electronic_polarisability_Å3_per_formula_unit": 40.0, "static_permittivity_tensor": [[10.5, 0, 0], [0, 10.4, 0], [0, 0, 10.5]], "electronic_permittivity_tensor": [[4.35, 0, 0], [0, 4.35, 0], [0, 0, 4.35]], "born_charges_e": [{"site": "Sr1", "mean": 2.36, "tensor": [[2.39, 0, 0.04], [0, 2.31, 0], [0.04, 0, 2.39]]}, {"site": "Sr2", "mean": 2.36, "tensor": [[2.32, 0, -0.02], [0, 2.37, 0], [-0.02, 0, 2.39]]}, {"site": "Sr3", "mean": 2.36, "tensor": [[2.38, 0, 0], [0, 2.39, 0], [0, 0, 2.3]]}, {"site": "Ca", "mean": 2.33, "tensor": [[2.32, 0, 0], [0, 2.32, 0], [0, 0, 2.35]]}, {"site": "S1", "mean": -2.35, "tensor": [[-2.35, 0, 0.01], [0, -2.35, 0], [0.01, 0, -2.35]]}, {"site": "S2", "mean": -2.36, "tensor": [[-2.35, 0, -0.01], [0, -2.36, 0.01], [-0.01, 0.01, -2.36]]}], "infrared_active_frequencies_cm-1": [108, 111, 111, 124, 129, 136, 168, 170, 183, 193, 193, 204, 210, 212, 219, 222, 234, 239], "permittivity_that_each_adds": [0.01, 0.0, 0.0, 0.01, 0.0, 0.01, 0.45, 0.4, 1.3, 1.17, 1.09, 0.13, 0.45, 0.39, 0.28, 0.36, 0.08, 0.0], "other_optical_frequencies_cm-1": [108, 114, 115, 119, 149, 150, 176, 179, 205, 207, 219, 225, 229, 239, 258], "highest_polar_longitudinal_frequency_cm-1": 304}, "ground_state": {"method": "r²SCAN+rVV10", "program": "dft", "energy_above_hull_meV_per_atom": 10, "magnetic_order": "none"}, "notes_on_the_results": {"notes": ["Of the 6.13 that the ions add to the mean permittivity, 1.30 comes from the vibration at 183 cm⁻¹ (kinetic energy 64% S and 33% Sr), 1.17 from that at 193 cm⁻¹ (52% S and 43% Ca) and 1.09 from that at 193 cm⁻¹ (47% Ca and 46% S). The lowest vibration that adds 0.1 or more is at 168 cm⁻¹ (36% Sr, 34% S and 30% Ca), and adds 0.45. The polar vibrations' mean frequency, weighted by what each adds and taken over inverse squares, is 192 cm⁻¹.", "The lowest optical vibration's kinetic energy is 95% Sr, and the highest one's 100% S.", "The structure's symmetry forbids piezoelectricity."]}, "run_times": {"this_property": ["r²SCAN+rVV10 finite-difference Γ-point phonons with their ground state (12 atoms, 36 k-points): 62 s on 16 vCPUs (Intel Xeon).", "r²SCAN DFPT permittivity and Born charges with their ground state (12 atoms, 36 k-points, further k-points of its own for the field's response): 20 s on 16 vCPUs (AMD EPYC).", "Together these used 22 vCPU-minutes."]}}